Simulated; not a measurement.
{"material": "amorphous Sb₁₀Si₅Se₄₉.₃Te₃₅.₇", "family": "chalcogenide glasses", "design": {"Ge": 0, "As": 0, "Sb": 10, "Si": 5, "Ga": 0, "chalcogens": {"Se": 58, "Te": 42}}, "nominal_atomic_percent": {"Sb": 10, "Si": 5, "Se": 49.3, "Te": 35.7}, "method": "A learned potential (a NEP fitted to r²SCAN-D3) cooled 16 melts of about 400 atoms from 1400 K at 0.5 K/ps in LAMMPS. The melts were cooled under 0.1 GPa, which was then released. The densities and neighbours are the potential's, at 300 K, over the 16 that stayed amorphous. The mean coordination counts an atom's neighbours, which lie within 1.18 times the sum of the covalent radii. The neighbours are counted in the same way. The rest are means over small cells, which the potential quenched faster. r²SCAN-D3 in the DFT code relaxed the atoms without spin, in a cell whose volume the potential had set, and HSE06 was run on the result. A gap lies between a cell's highest filled and lowest empty levels at Γ. The gap without tail states leaves about four orbitals per hundred atoms out of each band. The formation energy is from the elements' crystals, with no correction. The quench is many orders of magnitude faster than any real melt's, and the glass has no hydrogen or pores, so a deposited film may be denser or lighter. This composition may crystallise or unmix when it is really melted. In tests r²SCAN-D3 lowered the potential's resting cells by 20 to 75 meV/atom, so the potential's structures are approximate. No glass with Sb and without Ge was compared with measurements. In such selenides this potential has given Sb four Se at 2.72 Å, where measured Ge–Ga–Sb–Se glasses have three at 2.58 Å, so this network may be its artefact.", "check_against_measurements": {"summary": "This method's density was compared with 44 bulk chalcogenide glasses. It was 5% low on average and 12% low at worst, and a change between any two was off by 4.4% (root mean square). Between like glasses of one series it did no better than keeping the volume of an atom constant. The error follows the composition, for a reason that is unchecked. Ge–As–Se glasses with at most 25% Ge and at least 60% Se were 6 to 10% too light and GeS₂ 12%, while selenides with 33 to 40% Ge were within 2%, glasses with Ga within about 3%, and tellurides 0 to 5% too light. The number density is the same quantity over the known mean mass, so it has the same errors. No deposited film was compared, and nor was any gap, formation energy or coordination number.", "properties": {"density": {"bar": "met", "least_change_taken_as_resolved": "13%"}, "number density": {"bar": "met", "least_change_taken_as_resolved": "13%"}}}, "density_g_per_cm3": {"mean": 4.916, "standard_error": 0.007}, "atoms_per_nm3": {"mean": 30.188, "standard_error": 0.043}, "formation_energy_ev_per_atom": {"mean": -0.041, "standard_error": 0.003}, "each_glass_density_g_per_cm3": [4.929, 4.915, 4.873, 4.91, 4.915, 4.971, 4.964, 4.949, 4.921, 4.885, 4.908, 4.903, 4.89, 4.923, 4.924, 4.877], "small_cells": {"asked": 6, "relaxed": 6, "with_hse06": 6, "whose_relaxation_ended_early": 0, "with_crystalline_order": 0}, "run_times": ["a learned potential's quench at 0.5 K/ps in LAMMPS, 4 melts to a run, 4 runs (400 to 401 atoms): 4,452 to 5,981 s each on 4 vCPUs (AMD EPYC).", "a learned potential's quench of 6 small cells in LAMMPS (81 atoms): 153 s on 4 vCPUs (Intel Xeon).", "r²SCAN-D3 relaxation, 6 runs (79 to 81 atoms): 188 to 1,106 s each on 16 vCPUs (AMD EPYC, Intel Xeon).", "r²SCAN-D3 single point, 6 runs (79 to 81 atoms): 9 to 24 s each on 16 vCPUs (AMD EPYC, Intel Xeon).", "HSE06 single point, 6 runs (79 to 81 atoms): 29 to 45 s each on 16 vCPUs (AMD EPYC, Intel Xeon)."]}